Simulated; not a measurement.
{"formula": "SrO2", "space_group": "Pnma", "property": "band gap under pressure", "method": {"name": "r²SCAN, from cells of slightly less and more volume with the shape and atoms relaxed, at 0 K", "program": "dft", "known_error": "In our tests of r²SCAN on nine mostly stiff crystals without moments, the gap's dE/d ln V was on average 1.0 eV from the measured one and its dE/dP 7 meV per GPa, though a soft crystal's error per GPa can be many times that."}, "notes": ["The remaining notes are on the crystal's structure and ground state.", "The crystal's structure is within 0.1 Å of space group Immm.", "The gap in r²SCAN is typically 20 to 30% too narrow, by our tests."], "caution": "Some of these results are doubtful; see the notes after them.", "values": {"gap_slope_with_pressure_meV_per_GPa": null, "gap_slope_with_log_volume_eV": null, "least_direct_gap_slope_with_log_volume_eV": null, "hydrostatic_bulk_modulus_GPa": 70.4}, "structure": {"cell": {"a": 8.462, "b": 4.895, "c": 4.402}, "sites": [["Sr", "4c", 0.125, 0.25, 0.2428], ["O", "4c", 0.3706, 0.25, 0.5742], ["O", "4c", 0.3797, 0.25, 0.9137]], "relaxed_in": "r²SCAN", "starting_structure": "a calculated one from the Alexandria database"}, "ground_state": {"method": "r²SCAN", "program": "dft", "energy_above_hull_meV_per_atom": 23, "band_gap_eV": 2.74, "magnetic_order": "none"}, "notes_on_the_results": {"notes": ["With 2% less and more volume (steps of 0.02 in ln V), and the shape and atoms relaxed, the pressure changes by +1.29 and −1.52 GPa, which is a bulk modulus of 70.4 GPa. Each 1% of volume changes a by 0.32%, b by 0.19% and c by 0.49%.", "The r²SCAN gap changes by +222 meV when squeezed and by −71 meV when stretched. Those make no single slope. The squeezed side alone gives a dE/d ln V of −11.08 eV and the stretched side −3.56, and neither counts as a result.", "The least direct gap is given no slope, since the cell folds the bands of a smaller one.", "In this method a strain lowers the structure's energy, so it is mechanically unstable, and these results are for it with its symmetry kept.", "The remaining notes are on the crystal's structure and ground state.", "The crystal's relaxation moved far from the starting structure.", "The crystal lies 23 meV per atom above another structure of this formula, one from OQMD in space group C2/c.", "Another structure of this formula, a measured one (COD 1010114) in space group I4/mmm, lies 13 meV per atom below the crystal."]}, "run_times": {"this_property": ["r²SCAN relaxation in a fixed cell, 8 runs (12 atoms, 216 k-points): from 11 s (1 step) to 25 s (5 steps) on 16 vCPUs (Intel Xeon), summing to 2.3 min.", "r²SCAN single point with band energies, 3 runs (12 atoms, 48 k-points): from 13 s (bands at 49 k-points) to 14 s (bands at 59 k-points) on 4 vCPUs (Intel Xeon), summing to 41 s.", "Together these used 39 vCPU-minutes."]}}